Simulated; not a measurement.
{"material": "amorphous Ge₂₂Sn₁₂Te₆₆", "family": "infrared chalcogenide glasses", "design": {"base": "Te", "second": "Ge", "second_percent": 22, "third": "Sn", "third_percent": 12, "fourth": null, "fourth_percent": 0}, "nominal_atomic_percent": {"Ge": 22.0, "Sn": 12.0, "Te": 66.0}, "method": "A learned potential (a NEP) cooled 6 melts of about 100 atoms (starting temperature 1200 K) at 0.7 K/ps, under 0.3 GPa, and another, PET-MAD, annealed them. r²SCAN+rVV10 then relaxed each glass's atoms and volume at 0 K. The melts were cooled under a load, which was chosen to bring six trial glasses near their measured densities. So fast a quench leaves more disorder than a real glass has, and the composition may really crystallise or unmix. VASP then calculated the cells in r²SCAN+rVV10 at one k-point, without spin. A learned potential proposes how the ions follow a strain or a field, and directions in which it slides are pinned. That can leave one cell's modulus a fifth too high. The moduli are Voigt's averages, an upper bound. Neighbours are counted within 0.4 Å of the sum of their covalent radii but not across four-membered rings, and their means are over the atoms. The mean bond length averages each kind of bond's median. The formation energy is from the elements' crystals and molecules, with no correction. The electrons' responses are plain r²SCAN's. The spectrum is of independent electrons on a finer mesh, with the empty bands raised by HSE06's shift. Tauc's line is fitted where α is 100,000 to 400,000 per cm. The index is at 1550 nm, from that spectrum alone. The index leaves out the defects' absorption, below the Tauc gap or under 0.25 eV in r²SCAN. A nearly gapless cell's index can be a fifth from the others'.", "check_against_measurements": {"summary": "Against measurements on chalcogenide films and glasses, this method's mean error, and its root-mean-square error in a change, were: density 3% low and 4% (32 cases, and 1 with no value); Young's modulus 14% low and 20% (32 cases); index 7% high and 11% (18 cases); dielectric constant κ 4% high and 24% (8 cases, and 2 with no value); Tauc gap 22% low and 29% (27 cases). Over amorphous materials of all sorts, they were 1% high and 2% for 50 bond lengths, and 1% high and 13% for 53 coordination numbers. Between like materials the Tauc gap did no better than predicting no change. There were too few cases to judge dielectric constant κ. No formation energy or thermal conductivity was compared.", "properties": {"density": {"bar": "met", "least_change_taken_as_resolved": "10%"}, "Young's modulus": {"bar": "missed, with an error in a change of 20%, against a bar of 13% and 44% for predicting no change", "least_change_taken_as_resolved": "22%"}, "refractive index": {"bar": "missed, with an error in a change of 11%, against a bar of 3.5% and 22% for predicting no change", "least_change_taken_as_resolved": "13%"}, "mean bond length": {"bar": "missed, with an error in a change of 2.7% among films, against a bar of 2% and 22% for predicting no change", "least_change_taken_as_resolved": "4%"}, "mean coordination number": {"bar": "missed, with an error in a change of 13% (15% among films), against a bar of 10% and 69% for predicting no change", "least_change_taken_as_resolved": "17%"}}, "failed": {"Tauc gap, between like materials": "an error in a change of 29%, against a bar of 9% and 24% for predicting no change"}}, "caution": "Some of these results are doubtful; see the notes after them.", "density_g_per_cm3": {"mean": 5.681, "standard_error": 0.026, "cells": 5}, "youngs_modulus_gpa": {"mean": 24.158, "standard_error": 0.18, "cells": 5}, "refractive_index": {"mean": 4.852, "standard_error": 0.114, "cells": 4}, "mean_coordination": {"mean": 2.76, "standard_error": 0.028, "cells": 5}, "mean_bond_length_angstrom": {"mean": 2.788, "standard_error": 0.011, "cells": 5}, "formation_energy_ev_per_atom": {"mean": -0.001, "standard_error": 0.002, "cells": 5}, "neighbours": {"Ge": {"Ge": {"number": 0.127, "median_distance_angstrom": 2.472}, "Te": {"number": 3.473, "median_distance_angstrom": 2.655}}, "Sn": {"Ge": {"number": 0.033, "median_distance_angstrom": 2.86}, "Te": {"number": 3.117, "median_distance_angstrom": 3.02}}, "Te": {"Ge": {"number": 1.158, "median_distance_angstrom": 2.655}, "Sn": {"number": 0.567, "median_distance_angstrom": 3.02}, "Te": {"number": 0.679, "median_distance_angstrom": 2.872}}}, "notes_on_the_results": {"remarks": ["1 of the 6 melts ended with crystallites or stacked layers, and is left out.", "Cell 1 gave no response to a field. Its gap in r²SCAN is under 0.25 eV, which is too narrow for a finite field.", "Cell 2 gave no response to a field. Its gap in r²SCAN is under 0.25 eV, which is too narrow for a finite field.", "Cell 3 gave no response to a field. The electrons didn't reach self-consistency.", "Cell 4 gave no response to a field. Its gap in r²SCAN is under 0.25 eV, which is too narrow for a finite field.", "HSE06's highest filled and lowest empty levels at Γ, which may be a defect's, lie 0.41, 0.34, 0.64, 0.41 eV apart in the cells. It puts the six levels on each side of the gap 0.24 eV further apart, on average, than r²SCAN does.", "No Tauc gap is given, since the fitted line ends below the cells' lowest transitions.", "The cells' own indices are 5.160, 4.726, 4.875, 4.651, and those cells' mean density is 5.690 g/cm³.", "These cells' mean spectrum absorbs at the index's wavelength (α is about 100,000 cm⁻¹), so that figure is the real part."]}, "run_times": ["melt and quench on a learned NEP in LAMMPS, and an anneal on PET-MAD-S 1.6, 6 runs (100 atoms): 732 to 1,110 s each on 4 vCPUs (AMD EPYC).", "r²SCAN+rVV10 relaxation in VASP, 5 runs (100 atoms): 734 to 1,381 s each on 16 vCPUs (AMD EPYC, Intel Xeon).", "a step, with no result, 4 runs: 56 to 3,941 s each on 16 vCPUs (Intel Xeon).", "r²SCAN+rVV10 elastic constants in VASP, 5 runs (100 atoms): 1,108 to 1,544 s each on 16 vCPUs (Intel Xeon).", "HSE06 levels in VASP, 4 runs (100 atoms): 169 to 290 s each on 16 vCPUs (Intel Xeon).", "r²SCAN optical spectrum in VASP, 4 runs (100 atoms): 467 to 611 s each on 16 vCPUs (AMD EPYC, Intel Xeon)."]}